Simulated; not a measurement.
{"formula": "Ag5IO6", "space_group": "R-3c", "property": "the band gap in LAK, TASK, mTASK or HLE17, semilocal stand-ins for a hybrid", "method": {"name": "a meta-GGA made for gaps, starting from the crystal as relaxed in r²SCAN", "program": "VASP 6.6.1", "settings": {"functional": "HLE17"}, "run_in": "HLE17", "in_general": "Each meta-GGA is self-consistent on the ground state's structure and magnetic order, without spin–orbit coupling. Against measured gaps, our mean signed errors for s–p semiconductors and for insulators over 4.5 eV were: TASK +0.1 and −0.5 eV, mTASK +0.4 and +0.5, LAK −0.2 and −2.4, HLE17 −0.3 and −1.7, and r²SCAN −0.6 and −2.5. All were low for oxides with empty d shells, and TASK averaged −0.7 in oxides and fluorides. VASP gives the levels, and our own scripts find the band edges. Any check in GPAW calls Libxc through a wrapper of our own for LAK and HLE17, and makes some of its PAW files afresh.", "caveats": ["HLE17's authors scaled its exchange and correlation empirically, partly to match semiconductors' measured band gaps, and this crystal may have been among those used."]}, "values": {"band_gap_in_HLE17_in_eV": 0.47, "excess_of_the_least_direct_gap_over_the_band_gap_in_HLE17_in_eV": 0.07}, "structure": {"cell": {"a": 5.9, "c": 32.557}, "sites": [["Ag", "12c", 0, 0, 0.1486], ["Ag", "18e", 0.2962, 0, 0.25], ["I", "6b", 0, 0, 0], ["O", "36f", 0.051, 0.2873, 0.4666]], "relaxed_in": "r²SCAN", "starting_structure": "a measured one from the Crystallography Open Database"}, "notes_on_the_results": {"notes": ["Band gap in HLE17, by VASP, on the structure that r²SCAN gave: 0.47 eV, indirect, from the zone-boundary point k = (0, 0.5, 1) to Γ. The least direct gap is 0.54 eV, at Γ. Here k is in the reciprocal axes of the conventional cell.", "Band gap in r²SCAN itself, by our DFT code in the ground state: 0.31 eV, indirect, from the zone-boundary point k = (0, 0.5, 1) to Γ."]}, "run_times": {"this_calculation": ["VASP, HLE17 ground state and band-edge search (24 atoms, 64 k-points): 15 min on 16 vCPUs (AMD EPYC)."]}}